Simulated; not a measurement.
{"subject": "Diffusion of one Mo adatom on Al(111) with Zr in a quarter of its top layer", "series": ["Adatoms on Al(111) with Zr in a quarter of its top layer, in which the adatom changes", "Mo adatoms on Al(111), with a solute in a quarter of its top layer, in which the solute changes"], "substrate": "The cell has Al₆₀Zr₄ and one adatom, in 11.28 × 11.28 Å at 60°, and is 22.4 Å high. It was cut from the fcc crystal (a = 3.990 Å in r²SCAN+rVV10), with close-packed rows along x, and its lowest 32 atoms are held. The added element's arrangement is a chosen model, p(2×2), and wasn't compared with others, such as mixed, clustered or misfitted ones. The clean slab was relaxed in each semilocal method, also from one random shake, which found nothing lower by over 0.02 eV. No other reconstruction was tried, whatever the real face does.", "method": {"r²SCAN+rVV10": "Plane-wave PAW in the DFT code, with a cutoff of 450 eV (the middle of a smooth one), 3 × 3 k-points centred on Γ, Gaussian smearing of 0.15 eV extrapolated to zero, and a dipole correction. Spin is collinear, with a free moment. Each site and saddle is converged to 0.03 eV/Å on DFT's own forces, and each saddle's DFT curvature along its path is negative or nearly zero, unless a doubt says otherwise. Forces had an SCF tolerance of 1e-6 eV an atom, which is looser than the default. Each energy had the default, and the program's search for lower electronic states.", "PBEsol": "Converged in the same way at its own lattice constant (+0.6%), with a cutoff of 420 eV. r²SCAN+rVV10's points didn't give its barriers, so it had a search of its own, from those paths.", "RPBE": "Converged in the same way at its own lattice constant (+1.9%), with a cutoff of 420 eV. r²SCAN+rVV10's points didn't give its barriers, so it had a search of its own, from those paths.", "search": "The learned potential PET-MAD-S v1.6.0 and then PET-OMat-S v1.0.0, corrected to this case's 81 r²SCAN+rVV10 points, proposed the structures. From 9 unlike places it found 3 sites and traced 3 paths between sites, and 6 exchanges with one surface atom, of which DFT followed the lowest if it came within about 0.6 eV of the hops. Every energy here is DFT's, but which sites a saddle joins, and the stability of each point in other directions, rest on that corrected potential.", "left_out": "The energies have no zero-point or thermal part, and no spin–orbit coupling. The cell is neutral, and the surface has no defects but those named."}, "known_errors": ["No measurement on a strained, capped, alloyed or partly covered metal was compared. Against 87 measured barriers on flat faces, mostly of metals, r²SCAN+rVV10's median error is 26% (0.08 eV), more often too high than too low, which misses our mark of 20%. Between cases that share an adatom or a substrate and differ by over 0.1 eV, it has the right order in 169 of 186 pairs, with a mean error of 47% of the mean difference. The measurements have errors too, and those of different laboratories sometimes differ severalfold. On the 67 that all three have, the median errors are 25% in r²SCAN+rVV10, 26% in PBEsol and 19% in RPBE.", "Against 26 measured adsorption energies of metal atoms, nearly all on metals, r²SCAN+rVV10's median error is 26% (0.53 eV; always guessing the measured median gives 15%), and it binds too strongly in 21. That misses our mark of 10%.", "A harder search from other starts, begun on another potential, was made for 24 random cases of this sort. It changed none of 31 barriers by over 0.03 eV, and 2 more had a value in only one of the searches. Rearranged structures are only met by chance, and it met one over 0.1 eV below the usual search's lowest in 1 of those cases. In one its lowest site was 1.6 eV (20%) higher.", "In 15 random cases on flat metals, two more layers with a finer k-mesh and more vacuum changed barriers by a mean of 0.01 eV (2% of their mean size) and at most 0.03 eV, and adsorption energies by a mean of 0.04 eV (1% or less of their mean size) and at most 0.14 eV. In 1 case the larger cell gave no barrier. In one more the two cells' lowest sites were unlike structures, 2.8 eV apart.", "In 11 random cases on flat metals, a wider cell changed barriers by a mean of 0.01 eV (3% of their mean size) and at most 0.07 eV, and adsorption energies by a mean of 0.04 eV (1% of their mean size) and at most 0.11 eV. In one more the two cells' lowest sites were unlike structures, 1.1 eV apart."], "meanings": "An adsorption energy is from the clean slab and the free atom, and is negative where the atom binds. A barrier for hopping is the highest saddle on the lowest route that was found from the adatom's lowest site to a copy of it, less that site's energy. A structure counts as rearranged, and not as a site, if an atom of the slab has left its place, or if the adatom lies over 2 Å below where it would touch the slab from above (by covalent radii). In an exchange the adatom takes a surface atom's place, and that atom becomes the adatom. Its barrier also counts from the lowest site.", "doubts": ["Some of these results are doubtful; see the notes after them."], "energies_eV": {"barrier for hopping, in the easiest direction": {"r²SCAN+rVV10": 0.13, "RPBE": 0.162}, "barrier for exchange with a surface atom": {"r²SCAN+rVV10": 0.21, "RPBE": 0.455}, "adsorption energy": {"r²SCAN+rVV10": -2.274, "PBEsol": -3.521, "RPBE": -2.209}, "energy after an exchange, from the adatom's lowest site": {"r²SCAN+rVV10": -2.229}}, "not_found": ["PBEsol has no barrier for hopping in the easiest direction, as the paths that were tried lead down into a rearranged structure.", "The adsorption energy in the rearranged structure isn't given in r²SCAN+rVV10, as a structure that it uses has a whole endless row of the surface slid along, which only so small a cell allows."], "agreement_between_methods": ["The barrier for hopping spans 0.032 eV among these 2 methods, or 22% of their mean size.", "The adsorption energy spans 1.312 eV among these 3 methods, or 49% of their mean size.", "Of the easiest hop and exchange, the easiest hop is lower in r²SCAN+rVV10 and RPBE.", "They agree on the sign of each energy that more than one of them gives."], "rates_per_second": {"about": "At 25, 100, 250 and 400 °C, for crossing one copy of that saddle from the site that its barrier counts from, by transition-state theory with no tunnelling or recrossing. Every method takes r²SCAN+rVV10's prefactors, which treat the adatom alone, on a held slab, as a quantum harmonic oscillator. The prefactors haven't been checked against measurements, and an error of 0.1 eV in a barrier changes a rate 49-fold at 25 °C and 5.6-fold at 400 °C.", "hopping, in the easiest direction": {"prefactor": "2.7e12, 2.7e12, 2.7e12, 2.7e12 (from vibrations of 2.5, 2.5 and 3.8 THz at the site, and 2.1 and 4.0 THz across the saddle)", "note": "The barrier is under 3 kT from 250 °C in r²SCAN+rVV10, and from 400 °C in RPBE. The motion is then no longer by separate hops, and the rate is only a scale.", "r²SCAN+rVV10": "1.7e10, 4.7e10, 1.5e11, 2.8e11", "RPBE": "4.9e9, 1.7e10, 7.4e10, 1.6e11", "fastest_over_slowest": "3.5, 2.7, 2, 1.7"}, "exchange with a surface atom": {"prefactor": "2.7e12, 2.7e12, 2.7e12, 2.7e12 (assumed to be that for hopping in the easiest direction, so these rates may be tenfold off or more)", "r²SCAN+rVV10": "7.6e8, 3.9e9, 2.5e10, 7.2e10", "RPBE": "5.5e4, 1.9e6, 1.1e8, 1.0e9", "fastest_over_slowest": "1.4e4, 2.0e3, 2.3e2, 68"}}, "routes_in_r²SCAN+rVV10": {"barrier for hopping, in the easiest direction": "Routes of this height span the whole plane. On the corrected potential one of them has 3 moves, of 2.0, 1.6 and 2.0 Å, and advances by (-2.8, 4.9) Å.", "barrier for exchange with a surface atom": "On the corrected potential the Al atom that is pushed out ends 0.6 Å from where the adatom was."}, "sites_and_saddles_in_r²SCAN+rVV10": {"lowest site": {"place": "an hcp hollow (above an atom of the second layer)", "nearest_neighbours_A": "2 Al at 2.62, 1 Al at 2.63", "height_over_the_clean_slab's_outermost_atom_A": 1.73, "most_displaced_atom_of_the_slab": "Al, by 0.25 Å", "adatom's_Hirshfeld_moment_muB": 3.74, "cell's_moment_muB": 4.15, "change_in_the_work_function_eV": -0.37, "atoms_around_the_adatom_A": "Mo 0.00 0.00 0.00; Al -1.52 0.86 -1.95; Al 1.53 0.86 -1.95; Al 0.01 -1.77 -1.94; Zr 0.01 3.23 -2.00; Zr -2.81 -1.64 -2.00; Zr 2.82 -1.64 -2.00"}, "saddle of the hop": {"energy_over_the_lowest_site_eV": 0.13, "place": "0.8 Å from an hcp hollow (above an atom of the second layer)", "nearest_neighbours_A": "1 Al at 2.50, 1 Al at 2.76, 1 Zr at 2.91", "height_over_the_clean_slab's_outermost_atom_A": 1.8, "most_displaced_atom_of_the_slab": "Al, by 0.55 Å", "adatom's_Bader_charge_e": -0.64, "adatom's_Hirshfeld_moment_muB": 3.65, "cell's_moment_muB": 3.9, "change_in_the_work_function_eV": -0.33, "adatom's_rough_share_of_the_motion_along_the_path": 0.83, "atoms_around_the_adatom_A": "Mo 0.00 0.00 0.00; Al 0.09 -0.89 -2.34; Al 1.52 1.67 -1.59; Zr -1.27 1.62 -2.06; Al -2.69 -0.81 -1.64; Al 2.85 -0.78 -1.60; Al -1.32 -3.27 -1.81; Zr 1.51 -3.26 -2.10"}, "saddle of the exchange": {"energy_over_the_lowest_site_eV": 0.21, "nearest_neighbours_A": "3 Al at 2.46, 1 Al at 3.23, 1 Zr at 3.42, 1 Zr at 3.45, 1 Zr at 3.50", "height_over_the_clean_slab's_outermost_atom_A": 1.16, "most_displaced_atom_of_the_slab": "Al, by 0.49 Å", "adatom's_Hirshfeld_moment_muB": 1.9, "cell's_moment_muB": 2.02, "change_in_the_work_function_eV": -0.27, "adatom's_rough_share_of_the_motion_along_the_path": 0.14, "atoms_around_the_adatom_A": "Mo 0.00 0.00 0.00; Al -1.76 1.00 -1.41; Al 1.80 0.98 -1.37; Al 0.03 -2.06 -1.35; Al 0.03 -0.03 -3.23; Zr 0.03 3.12 -1.41; Zr -2.70 -1.60 -1.41; Zr 2.77 -1.61 -1.41"}, "end of the exchange": {"energy_over_the_lowest_site_eV": -2.229, "place": "in the place of the atom that it pushed out", "nearest_neighbours_A": "1 Al at 2.48, 1 Al at 2.61, 2 Al at 2.65, 2 Zr at 2.78", "height_over_the_clean_slab's_outermost_atom_A": -0.51, "most_displaced_atom_of_the_slab": "Al, by 2.04 Å, with its neighbours 1 Mo at 2.48 Å", "adatom's_Bader_charge_e": -2.4, "adatom's_Hirshfeld_moment_muB": 0.02, "cell's_moment_muB": 0.13, "change_in_the_work_function_eV": 0.01, "atoms_around_the_adatom_A": "Mo 0.00 0.00 0.00; Al 0.00 1.11 2.22; Al 0.00 1.65 -2.02; Al 1.42 -0.81 -2.08; Al -1.42 -0.82 -2.08; Zr -2.76 0.04 0.29; Zr 2.76 0.04 0.29; Al -1.35 -2.40 0.45; Al 1.35 -2.40 0.45; Al -1.39 2.51 0.35; Al 1.39 2.51 0.35; Al 0.00 -3.22 -2.09; Al -2.83 1.67 -2.04; Al 2.83 1.67 -2.04"}, "other site 1": {"energy_over_the_lowest_site_eV": 0.016, "place": "an fcc hollow (above no atom of the second layer)", "nearest_neighbours_A": "3 Al at 2.62", "height_over_the_clean_slab's_outermost_atom_A": 1.79, "most_displaced_atom_of_the_slab": "Al, by 0.22 Å", "adatom's_Hirshfeld_moment_muB": 3.74, "cell's_moment_muB": 4.06, "change_in_the_work_function_eV": -0.38, "atoms_around_the_adatom_A": "Mo 0.00 0.00 0.00; Al -1.47 -0.86 -1.99; Al 0.01 1.70 -1.99; Al 1.49 -0.86 -1.98; Zr -2.80 1.62 -2.04; Zr 0.01 -3.25 -2.04; Zr 2.82 1.62 -2.04"}, "other site 2": {"energy_over_the_lowest_site_eV": 0.096, "place": "0.2 Å from a bridge", "nearest_neighbours_A": "1 Al at 2.58, 1 Zr at 2.74", "height_over_the_clean_slab's_outermost_atom_A": 1.88, "most_displaced_atom_of_the_slab": "Al, by 0.39 Å", "adatom's_Hirshfeld_moment_muB": 3.66, "cell's_moment_muB": 3.9, "change_in_the_work_function_eV": -0.4, "atoms_around_the_adatom_A": "Mo 0.00 0.00 0.00; Al -1.24 -0.13 -2.26; Zr 1.64 -0.12 -2.18; Al 0.24 2.32 -1.74; Al 0.23 -2.51 -1.58; Al -2.59 2.34 -1.88; Al -2.58 -2.54 -1.84"}, "rearranged structure": {"energy_over_the_lowest_site_eV": -1.062, "nearest_neighbours_A": "1 Al at 2.50, 1 Al at 2.68, 2 Al at 2.76, 2 Zr at 2.88", "height_over_the_clean_slab's_outermost_atom_A": 1.02, "most_displaced_atom_of_the_slab": "Al, by 1.99 Å, with its neighbours 1 Al at 2.57, 2 Al at 2.91, 1 Al at 2.95, 1 Zr at 2.97, 1 Mo at 2.98, 1 Al at 3.03, 1 Zr at 3.04 Å", "adatom's_Hirshfeld_moment_muB": 0.0, "change_in_the_work_function_eV": 0.0, "atoms_around_the_adatom_A": "Mo 0.00 0.00 0.00; Al 0.00 1.76 -1.79; Al 0.00 -1.05 -2.46; Al -1.39 -2.34 -0.49; Al 1.39 -2.34 -0.49; Zr -2.56 0.23 -1.30; Zr 2.56 0.23 -1.30; Al -1.48 2.59 0.14; Al 1.48 2.59 0.14; Al 1.42 0.91 -3.79; Al -1.42 0.92 -3.79"}}, "in_the_other_searches": {"PBEsol": {"lowest site": {"nearest_neighbours_A": "1 Al at 2.43, 1 Al at 2.45, 1 Al at 2.49, 1 Al at 2.54, 1 Zr at 2.86", "size_of_the_adatom's_moment_muB": 0.0}}, "RPBE": {"lowest site": {"place": "a bridge", "nearest_neighbours_A": "1 Al at 2.50, 1 Zr at 2.55", "size_of_the_adatom's_moment_muB": 1.24}, "saddle of the easiest hop": {"place": "0.6 Å from a bridge", "nearest_neighbours_A": "1 Al at 2.45, 1 Al at 2.60, 1 Zr at 2.73", "size_of_the_adatom's_moment_muB": 1.62}}}, "clean_surface": {"work_function_eV": {"r²SCAN+rVV10": 4.25, "PBEsol": 4.19, "RPBE": 3.99}, "top_layer's_d_band_centre_from_the_Fermi_level_eV": {"r²SCAN+rVV10": {"Zr": 1.21}}}, "free_atom": {"moment_muB": {"r²SCAN+rVV10": 6.0, "PBEsol": 6.0, "RPBE": 6.0}}, "notes_on_the_results": {"doubts": ["RPBE converged on a lower saddle than the one given, which the search's last paths don't include, so it may have missed a lower route.", "The search met a structure in which the atom has gone beneath the surface, or displaced or reacted with its atoms, and which is 1.06 eV lower in r²SCAN+rVV10, 0.78 eV lower in PBEsol and 2.17 eV lower in RPBE. So any barriers are those of a metastable adatom, and the barrier to that structure, which wasn't calculated, may be lower.", "At the rearranged structure an atom far from the adatom has moved by 1.7 Å, so its energy probably depends on the cell's size.", "The methods give the adatom unlike spins at its lowest site, with 3.7 μB in r²SCAN+rVV10, 0.0 μB in PBEsol and 1.2 μB in RPBE."]}, "run_times": ["r²SCAN+rVV10 relaxation of a bulk metal in the DFT code (1 atoms): 7 s on 8 vCPUs (AMD EPYC).", "r²SCAN+rVV10 relaxation of a clean slab (64 atoms): 116 s on 16 vCPUs (AMD EPYC).", "search for sites and paths on the learned potential PET-MAD-S v1.6.0 (65 atoms): 504 s on 8 vCPUs (AMD EPYC).", "r²SCAN+rVV10 single points that steer the search in the DFT code, 12 runs (65 atoms): 13 to 35 s each on one H100.", "search for sites and paths on the learned potential PET-OMat-S v1.0.0, corrected to the DFT points so far, 17 runs (65 atoms): 121 to 716 s each on 8 vCPUs (AMD EPYC, Intel Xeon).", "r²SCAN+rVV10 points that settle a minimum, and its search for lower states, in the DFT code, 6 runs (65 atoms): 24 to 54 s each on one H100.", "r²SCAN+rVV10 points that settle a saddle, and its search for lower states, in the DFT code, 7 runs (65 atoms): 39 to 70 s each on one H100.", "r²SCAN+rVV10 single point of a clean slab, with the search for lower states, in the DFT code (64 atoms): 241 s on 16 vCPUs (AMD EPYC 9755).", "r²SCAN+rVV10 states of a free atom in the DFT code (1 atoms): 25 s on 8 vCPUs (AMD EPYC).", "r²SCAN+rVV10 single points for the adatom's vibrations in the DFT code, 2 runs (65 atoms): 23 to 30 s each on one H100.", "PBEsol relaxation of a bulk metal in the DFT code (1 atoms): 5 s on 8 vCPUs (AMD EPYC).", "PBEsol relaxation of a clean slab, 2 runs (64 atoms): 22 to 112 s each on 16 vCPUs (AMD EPYC 9755, Intel Xeon).", "PBEsol single point of a clean slab, with the search for lower states, in the DFT code (64 atoms): 100 s on 16 vCPUs (Intel Xeon).", "PBEsol states of a free atom in the DFT code (1 atoms): 10 s on 8 vCPUs (AMD EPYC).", "PBEsol points that settle a saddle, and its search for lower states, in the DFT code, 3 runs (65 atoms): 57 to 79 s each on one H100.", "PBEsol points that settle a minimum, and its search for lower states, in the DFT code, 5 runs (65 atoms): 31 to 93 s each on one H100.", "PBEsol single points that steer the search in the DFT code (65 atoms): 16 s on one H100.", "RPBE relaxation of a bulk metal in the DFT code (1 atoms): 6 s on 8 vCPUs (AMD EPYC).", "RPBE relaxation of a clean slab, 2 runs (64 atoms): 22 to 154 s each on 16 vCPUs (Intel Xeon, Intel Xeon 6975P-C).", "RPBE single point of a clean slab, with the search for lower states, in the DFT code (64 atoms): 187 s on 16 vCPUs (AMD EPYC 9755).", "RPBE states of a free atom in the DFT code (1 atoms): 9 s on 8 vCPUs (AMD EPYC).", "RPBE points that settle a saddle, and its search for lower states, in the DFT code, 7 runs (65 atoms): 31 to 56 s each on one H100.", "RPBE points that settle a minimum, and its search for lower states, in the DFT code, 6 runs (65 atoms): 26 to 70 s each on one H100.", "RPBE single points that steer the search in the DFT code, 9 runs (65 atoms): 9 to 17 s each on one H100."]}